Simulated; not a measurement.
{"formula": "Bi2Mg4O9", "space_group": "P-3c1", "property": "point defect", "of": {"defect": "O vacancy", "site": ["O", "12g", 0.0298, 0.3704, 0.9163]}, "method": {"name": "r²SCAN supercell at one k-point, searched from several starting structures in PBEsol, corrected for its size, and set against HSE06's band edges", "program": "VASP 6.6.1, with our DFT code for the band edges and the permittivity, and pydefect 0.10.1 for the correction", "known_error": "Seven anion vacancies' levels were 0.6 eV from measured ones on average; formation energies were 0.5 eV off for Schottky and Frenkel pairs, nearly all in halides, and a like calculation of neutral oxygen vacancies was 0.8 eV off."}, "notes": ["In such a compound of Bi, HSE06's gap may be too wide as well as too narrow, and the levels' depths err with it. The edges' error also passes into the formation energies of charged states, and of those with a shallow or localised carrier.", "The remaining notes are on the crystal's structure and ground state.", "The gap in r²SCAN is typically 20 to 30% too narrow, by our tests."], "caution": "Some of these results are doubtful; see the notes after them.", "structure": {"cell": {"a": 5.287, "c": 14.23}, "sites": [["Bi", "4c", 0, 0, 0.1406], ["Mg", "4d", "1/3", "2/3", 0.0166], ["Mg", "4d", "1/3", "2/3", 0.3124], ["O", "6f", 0.2966, 0, 0.25], ["O", "12g", 0.0298, 0.3704, 0.9163]], "relaxed_in": "r²SCAN", "starting_structure": "a calculated one from the Alexandria database"}, "values": {"host_band_gap_eV": 2.85, "stable_charges": [2, 1, 0], "further_charges_may_be_stable": true, "transition_levels": [{"charges": "+2/+1", "above_valence_band_eV": 1.17, "below_conduction_band_eV": 1.68}, {"charges": "+1/0", "above_valence_band_eV": 1.76, "below_conduction_band_eV": 1.09}], "formation_energy_with_fermi_level_at_valence_band_top_eV": {"+2": -1.2, "+1": -0.03, "0": 1.72}, "formation_energy_with_fermi_level_in_mid_gap_eV": 1.39, "growth_for_these_energies": {"chemical_potentials_from_elements_at_0_K_eV": {"O": -0.12}, "in_equilibrium_with": ["solid MgO from the Materials Project", "solid Bi₄O₇ from the Materials Project"]}, "unpaired_electrons": {"+2": 0, "+1": 1, "0": 0}, "capture_of_a_carrier": {"charge_before": 2, "captures": "electron", "zero_phonon_line_eV": 1.68, "relaxation_energy_eV": 0.89, "mean_phonon_energy_meV": 49, "huang_rhys_factor": 18.4, "classical_barrier_to_nonradiative_capture_eV": 0.17, "emission_peak_if_radiative_eV": 0.79, "emission_width_at_300_K_eV": 0.57}}, "ground_state": {"method": "r²SCAN", "program": "our DFT code", "energy_above_hull_meV_per_atom": 0, "magnetic_order": "none"}, "notes_on_the_results": {"notes": ["Charges from +2 to 0 were calculated, in a supercell of 120 atoms whose images lie 10.6 Å apart. There, at one mean-value k-point, away from Γ, VASP relaxed seven defect structures with PBEsol, and then, with r²SCAN, the best at each charge that the defect held. A relaxation stops, often at its first step in the second functional, once it is predicted to gain under 4 meV more in the first or 8 meV in the second, and that gain is counted. One that runs out of steps may have up to 50 meV left. The size correction (after Kumagai and Oba) uses a static permittivity of 9.8 to 13.7 by axis. Of two sites it is on the one that is lowest at a charge of +2, by 0.01 eV in PBEsol. Its other charges were started only there, and on another site its levels may differ.", "Aligned by the mean electrostatic potential, HSE06's valence-band top lies 0.82 eV below r²SCAN's, and its conduction-band bottom 0.22 eV above r²SCAN's, whose gap is 1.81 eV with the supercell's settings. These values leave out spin–orbit coupling, which widens the ground state's gap by 0.04 eV. Unless it is said below, a deep level stays put while those edges move, so its depth changes by that edge's shift.", "At a charge of +2, its nearest Bi (at first 2.05 Å away) moves about 0.25 Å outwards, and its 3 nearest Mg (at first 2.06 to 2.17 Å away) move about 0.25 Å outwards. At a charge of +1, with one unpaired electron and 86% of the atoms' spin on four O and one Bi, its nearest Bi (at first 2.05 Å away) moves by under 0.05 Å on average, and its 3 nearest Mg (at first 2.06 to 2.17 Å away) move about 0.2 Å outwards. At a charge of 0, its nearest Bi (at first 2.05 Å away) moves about 0.15 Å inwards, and its 3 nearest Mg (at first 2.06 to 2.17 Å away) move about 0.2 Å outwards.", "By these energies the crystal can't form from O₂ at 1000 K and 1 bar (−1.10 eV for O), so the growth that needs the least of that gas is taken, whether or not it is the best.", "At a charge of +2 the defect can capture an electron from the conduction-band bottom, which frees 1.68 eV. The atoms then move, by 4.1 amu^½ Å in mass-weighted distance, and give 0.89 eV to phonons, so the emission peaks at 0.79 eV. Of that relaxation, 0.20 eV is the correction for the cell's size, mostly for the ions' polarisation beyond it. The motion and its forces are only those within the cell. By the forces that set off that motion, the phonons' mean energy is 49 meV, and so the Huang–Rhys factor is 18. That makes the band 0.49 eV wide at half its height in the cold, and 0.57 eV at 300 K. The two states' parabolas cross 0.17 eV up, which is the classical barrier to capture without light. Any error in HSE06's gap passes into these energies. Stiff modes rule the phonons' mean energy, so the Huang–Rhys factor is a lower bound. In our tests in GaN, this method's emission peaks were 0.15 to 0.9 eV too low.", "No run was made at a negative charge, since the search stops where PBEsol shows no level of the defect's own for more electrons, so such a state isn't ruled out.", "With the Fermi level less than 0.60 eV above the valence-band top its energy is below zero, so it would form until it had pushed the Fermi level back."]}, "run_times": {"this_property": ["Our DFT code, HSE06 single point with band energies (30 atoms, 36 k-points, bands at 1 k-point): 78 s on 16 vCPUs (AMD EPYC).", "Our DFT code, r²SCAN single point with band energies (30 atoms, 72 k-points, bands at 4 k-points): 20 s on 4 vCPUs (AMD EPYC).", "Our DFT code, r²SCAN DFPT Γ-point phonons, permittivity and Born charges with their ground state (30 atoms, 50 k-points, further k-points of its own for the field's response): 2.0 min on 16 vCPUs (AMD EPYC).", "pydefect, finite-size charge corrections, 9 runs: 2 to 3 s each on 4 vCPUs, summing to 20 s.", "Its runs, timed or not, include those on the perfect crystal, and any on an element, but not those behind its hull of competing phases."]}}